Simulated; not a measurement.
{"series": "Wet etching by H₃PO₄, with no further water molecules: Si–OSiH₃, with OH or CH₃ on the centre", "what_changes": "the number of CH₃ groups on the centre", "about": "These values are gathered from the members' own records, and the series may have further members that aren't given here. A pair of members is compared in the methods that have both. The methods disagree on it if two put it in opposite orders, each by more than any stated margin, and it's otherwise too close to tell if one is within that margin. Signs are counted likewise. A percentage is null where the mean size is within the margin. Agreement between methods doesn't show that they're right.", "quantities": [{"quantity": "the free-energy barrier at 25 °C, in kJ/mol, as the largest rise from the separate reactants, their complex or an intermediate", "methods_and_checks": ["Each cluster is a free molecule, whose name gives the bond that breaks after a dash, or as atoms 1 and 2 of its SMILES, and one step's rate isn't a film's etch rate. The functionals' values are def2-TZVPD single points by PySCF 2.15.1, in SMD water unless another continuum is named, on B3LYP-D4's structures, which a learned potential proposed, and with B3LYP-D4's vibrations. Any CCSD(T) is Psi4 1.11's DLPNO, with MP2's correction to the basis limit and ωB97M-V's solvation. The separate reactants are the cluster alone, and the etchant with its waters, each at 1 mol/L but for water, which is pure. Every method's barrier is along the path whose top is the lowest found by ωB97M-V, though it may start from a minimum beside that path, and every method's highest free energy is on that same path, which needn't be the lowest by the other methods. These calculations missed their check against measurements. ωB97M-V's barriers are 13 kJ/mol (17%) off on average for molecules in water, and order 49 of 53 clearly different pairs rightly, but its differences are about as far off as the measured ones are large. Against films' etch rates it's 27 kJ/mol (30%) off for Si, Ge and their compounds, and 44 (54%) too low for metals' oxides. It orders only 24 of 35 clear pairs of films rightly, and wrongly makes nitride faster than silica in dilute HF, and Ge slower than Si in H₂O₂."], "members": [{"member": "Si(OH)₃–OSiH₃", "note": "Associative.", "ωB97M-V": 78.6, "PBE0-D3(BJ)": 74.7, "r²SCAN-D4": 72.5, "LC-ωPBE-D3(BJ)": 74.5, "CCSD(T)": 85.0, "ωB97M-V in C-PCM": 76.1}, {"member": "Si(CH₃)(OH)₂–OSiH₃", "note": "Direct.", "ωB97M-V": 99.0, "PBE0-D3(BJ)": 97.5, "r²SCAN-D4": 97.7, "LC-ωPBE-D3(BJ)": 96.5, "CCSD(T)": 104.1, "ωB97M-V in C-PCM": 97.1}], "agreement": {"margin": 4.0, "all methods": {"on_each_member's_sign": {"agree": 2, "disagree": 0}, "on_each_pair's_order": {"agree": 1, "disagree": 0}}, "PBE0-D3(BJ) against ωB97M-V": {"on_each_member's_sign": {"agree": 2, "disagree": 0}, "on_each_pair's_order": {"agree": 1, "disagree": 0}, "mean_difference": -2.7, "mean_absolute_difference_as_percent_of_the_mean_size": 3.0, "mean_absolute_difference_in_changes_between_members_as_percent_of_their_mean_size": 11.8}, "r²SCAN-D4 against ωB97M-V": {"on_each_member's_sign": {"agree": 2, "disagree": 0}, "on_each_pair's_order": {"agree": 1, "disagree": 0}, "mean_difference": -3.7, "mean_absolute_difference_as_percent_of_the_mean_size": 4.2, "mean_absolute_difference_in_changes_between_members_as_percent_of_their_mean_size": 23.5}, "LC-ωPBE-D3(BJ) against ωB97M-V": {"on_each_member's_sign": {"agree": 2, "disagree": 0}, "on_each_pair's_order": {"agree": 1, "disagree": 0}, "mean_difference": -3.3, "mean_absolute_difference_as_percent_of_the_mean_size": 3.7, "mean_absolute_difference_in_changes_between_members_as_percent_of_their_mean_size": 7.8}, "CCSD(T) against ωB97M-V": {"on_each_member's_sign": {"agree": 2, "disagree": 0}, "on_each_pair's_order": {"agree": 1, "disagree": 0}, "mean_difference": 5.75, "mean_absolute_difference_as_percent_of_the_mean_size": 6.5, "mean_absolute_difference_in_changes_between_members_as_percent_of_their_mean_size": 6.4}, "ωB97M-V in C-PCM against ωB97M-V": {"on_each_member's_sign": {"agree": 2, "disagree": 0}, "on_each_pair's_order": {"agree": 1, "disagree": 0}, "mean_difference": -2.2, "mean_absolute_difference_as_percent_of_the_mean_size": 2.5, "mean_absolute_difference_in_changes_between_members_as_percent_of_their_mean_size": 2.9}}}, {"quantity": "the path's highest free energy above the separate reactants at 25 °C, in kJ/mol", "methods_and_checks": ["Each cluster is a free molecule, whose name gives the bond that breaks after a dash, or as atoms 1 and 2 of its SMILES, and one step's rate isn't a film's etch rate. The functionals' values are def2-TZVPD single points by PySCF 2.15.1, in SMD water unless another continuum is named, on B3LYP-D4's structures, which a learned potential proposed, and with B3LYP-D4's vibrations. Any CCSD(T) is Psi4 1.11's DLPNO, with MP2's correction to the basis limit and ωB97M-V's solvation. The separate reactants are the cluster alone, and the etchant with its waters, each at 1 mol/L but for water, which is pure. Every method's barrier is along the path whose top is the lowest found by ωB97M-V, though it may start from a minimum beside that path, and every method's highest free energy is on that same path, which needn't be the lowest by the other methods. These calculations missed their check against measurements. ωB97M-V's barriers are 13 kJ/mol (17%) off on average for molecules in water, and order 49 of 53 clearly different pairs rightly, but its differences are about as far off as the measured ones are large. Against films' etch rates it's 27 kJ/mol (30%) off for Si, Ge and their compounds, and 44 (54%) too low for metals' oxides. It orders only 24 of 35 clear pairs of films rightly, and wrongly makes nitride faster than silica in dilute HF, and Ge slower than Si in H₂O₂."], "members": [{"member": "Si(OH)₃–OSiH₃", "ωB97M-V": 78.6, "PBE0-D3(BJ)": 74.7, "r²SCAN-D4": 72.5, "LC-ωPBE-D3(BJ)": 74.5, "CCSD(T)": 85.0, "ωB97M-V in C-PCM": 76.1}, {"member": "Si(CH₃)(OH)₂–OSiH₃", "ωB97M-V": 99.0, "PBE0-D3(BJ)": 97.5, "r²SCAN-D4": 97.7, "LC-ωPBE-D3(BJ)": 96.5, "CCSD(T)": 104.1, "ωB97M-V in C-PCM": 97.1}], "agreement": {"margin": 4.0, "all methods": {"on_each_member's_sign": {"agree": 2, "disagree": 0}, "on_each_pair's_order": {"agree": 1, "disagree": 0}}, "PBE0-D3(BJ) against ωB97M-V": {"on_each_member's_sign": {"agree": 2, "disagree": 0}, "on_each_pair's_order": {"agree": 1, "disagree": 0}, "mean_difference": -2.7, "mean_absolute_difference_as_percent_of_the_mean_size": 3.0, "mean_absolute_difference_in_changes_between_members_as_percent_of_their_mean_size": 11.8}, "r²SCAN-D4 against ωB97M-V": {"on_each_member's_sign": {"agree": 2, "disagree": 0}, "on_each_pair's_order": {"agree": 1, "disagree": 0}, "mean_difference": -3.7, "mean_absolute_difference_as_percent_of_the_mean_size": 4.2, "mean_absolute_difference_in_changes_between_members_as_percent_of_their_mean_size": 23.5}, "LC-ωPBE-D3(BJ) against ωB97M-V": {"on_each_member's_sign": {"agree": 2, "disagree": 0}, "on_each_pair's_order": {"agree": 1, "disagree": 0}, "mean_difference": -3.3, "mean_absolute_difference_as_percent_of_the_mean_size": 3.7, "mean_absolute_difference_in_changes_between_members_as_percent_of_their_mean_size": 7.8}, "CCSD(T) against ωB97M-V": {"on_each_member's_sign": {"agree": 2, "disagree": 0}, "on_each_pair's_order": {"agree": 1, "disagree": 0}, "mean_difference": 5.75, "mean_absolute_difference_as_percent_of_the_mean_size": 6.5, "mean_absolute_difference_in_changes_between_members_as_percent_of_their_mean_size": 6.4}, "ωB97M-V in C-PCM against ωB97M-V": {"on_each_member's_sign": {"agree": 2, "disagree": 0}, "on_each_pair's_order": {"agree": 1, "disagree": 0}, "mean_difference": -2.2, "mean_absolute_difference_as_percent_of_the_mean_size": 2.5, "mean_absolute_difference_in_changes_between_members_as_percent_of_their_mean_size": 2.9}}}, {"quantity": "the free energy of the whole reaction with the neutral reagent, between separate molecules with no explicit water at 25 °C, in kJ/mol", "methods_and_checks": ["Each cluster is a free molecule, whose name gives the bond that breaks after a dash, or as atoms 1 and 2 of its SMILES, and one step's rate isn't a film's etch rate. The functionals' values are def2-TZVPD single points by PySCF 2.15.1, in SMD water unless another continuum is named, on B3LYP-D4's structures, which a learned potential proposed, and with B3LYP-D4's vibrations. Any CCSD(T) is Psi4 1.11's DLPNO, with MP2's correction to the basis limit and ωB97M-V's solvation. The separate reactants are the cluster alone, and the etchant with its waters, each at 1 mol/L but for water, which is pure.", "Against eight measured equilibria, ωB97M-V's net reactions are 28 kJ/mol (109%) too favourable for the four in which HF replaces a borate's OH, and 6 (47%) off on average for the rest."], "members": [{"member": "Si(OH)₃–OSiH₃", "ωB97M-V": 12.1, "PBE0-D3(BJ)": 12.0, "r²SCAN-D4": 12.3, "LC-ωPBE-D3(BJ)": 12.2, "CCSD(T)": 12.9, "ωB97M-V in C-PCM": 11.0}, {"member": "Si(CH₃)(OH)₂–OSiH₃", "ωB97M-V": 5.0, "PBE0-D3(BJ)": 4.6, "r²SCAN-D4": 5.5, "LC-ωPBE-D3(BJ)": 4.6, "CCSD(T)": 5.8, "ωB97M-V in C-PCM": 3.8}], "agreement": {"margin": 4.0, "all methods": {"on_each_member's_sign": {"agree": 1, "disagree": 0, "too_close_to_tell": 1}, "on_each_pair's_order": {"agree": 1, "disagree": 0}}, "PBE0-D3(BJ) against ωB97M-V": {"on_each_member's_sign": {"agree": 2, "disagree": 0}, "on_each_pair's_order": {"agree": 1, "disagree": 0}, "mean_difference": -0.25, "mean_absolute_difference_as_percent_of_the_mean_size": 2.9, "mean_absolute_difference_in_changes_between_members_as_percent_of_their_mean_size": 4.2}, "r²SCAN-D4 against ωB97M-V": {"on_each_member's_sign": {"agree": 2, "disagree": 0}, "on_each_pair's_order": {"agree": 1, "disagree": 0}, "mean_difference": 0.35, "mean_absolute_difference_as_percent_of_the_mean_size": 4.1, "mean_absolute_difference_in_changes_between_members_as_percent_of_their_mean_size": 4.2}, "LC-ωPBE-D3(BJ) against ωB97M-V": {"on_each_member's_sign": {"agree": 2, "disagree": 0}, "on_each_pair's_order": {"agree": 1, "disagree": 0}, "mean_difference": -0.15, "mean_absolute_difference_as_percent_of_the_mean_size": 2.9, "mean_absolute_difference_in_changes_between_members_as_percent_of_their_mean_size": 7.0}, "CCSD(T) against ωB97M-V": {"on_each_member's_sign": {"agree": 2, "disagree": 0}, "on_each_pair's_order": {"agree": 1, "disagree": 0}, "mean_difference": 0.8, "mean_absolute_difference_as_percent_of_the_mean_size": 9.4, "mean_absolute_difference_in_changes_between_members_as_percent_of_their_mean_size": 0.0}, "ωB97M-V in C-PCM against ωB97M-V": {"on_each_member's_sign": {"agree": 1, "disagree": 0, "too_close_to_tell": 1}, "on_each_pair's_order": {"agree": 1, "disagree": 0}, "mean_difference": -1.15, "mean_absolute_difference_as_percent_of_the_mean_size": 13.5, "mean_absolute_difference_in_changes_between_members_as_percent_of_their_mean_size": 1.4}}}]}